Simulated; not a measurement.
{"film": "Mo5Si3", "face": "Mo₅Si₃(110)", "precursor": "MoCl5", "co_reactants": ["SiH4", "H2"], "about": "A calculated cycle of thermal atomic layer deposition (ALD), in growth on one face of the film itself, so it says nothing of nucleation on another material. Its values are calculated, and use a measurement only where they say so. The precursor and the process may never have been tried, and volatility wasn't calculated. * marks an adsorbed species, (g) a gas and (s) a solid. Formulas show which atoms are joined, and no multiple bonds.", "caveat": "In rev-vdW-DF2's tests of this slab with Cl, CO and an adatom, a finer k-mesh than the energies' moved an energy of adsorption by up to 0.01 eV (0.7%), a wider cell (where the site was the same) by 0.010 eV (0.5%), and more held layers by 0.11 eV (5.8%), where the percentages are of those energies' mean size.", "series": ["Thermal ALD on Mo₅Si₃(110) with SiH4 and then H2, in which the metal's precursor changes", "Thermal ALD on Mo₅Si₃(110) from MoCl5, in which the co-reactant changes", "Thermal ALD from MoCl5 and SiH4 and then H2, in which the film or its face changes"], "conditions": "MoCl5 at 10 Pa for 2 s, then SiH4 at 100 Pa for 10 s, then H2 at 100 Pa for 10 s, each followed by 5 s in vacuum.", "method": {"slab": "The slab was cut from the crystal at rev-vdW-DF2's lattice (a = 9.661, c = 4.905 Å), and is 6.8 Å thick, with its lowest 39% of atoms held and Si outermost. In rev-vdW-DF2 it had the lowest surface energy of 18 endings of 3 low-index faces that aren't polar, each in its smallest cell, at chemical potentials midway between those of the film's equilibria with its two neighbouring solids.", "dft": "Plane-wave PAW DFT in our DFT code. Each adsorbed fragment and each step was calculated alone on a slab about 11 to 14 Å wide. Learned potentials proposed poses and paths, and rev-vdW-DF2 gave the structures and the adsorbates' harmonic vibrations. r²SCAN+rVV10, optB88-vdW and RPBE are single points on those. optB88-vdW is close kin to rev-vdW-DF2, so their agreement shows little. RPBE has no dispersion, and can leave a molecule unbound on those structures, which acts as a false barrier to its landing, so its kinetics means little for bulky precursors.", "network": "The steps were listed by rule: the loss of each ligand, the scissions of small fragments, chosen transfers of H and of ligands, and the ways to volatile products. A step outside that list may be faster. A metal complex or silane that any of our cycles doses is taken only in the pose in which it lands, even where a step makes it on the face. Some have a form that is lower by 0.2 to about 2 eV, so such a step can be far too slow.", "rates": "Harmonic transition-state theory, on the adsorbates' own modes less a saddle's lowest, with those under 50 cm⁻¹ raised to that, and ideal gases with their full entropy. There's no tunnelling, and equivalent paths count once. Diffusion and a molecule's landing in its adsorbed state are assumed to have no barrier. An atom joins or leaves a solid, with no barrier, as a bare adatom. On a flat face a lone one usually lies well above the solid, so the last ligand may leave more easily at a real step or island. A metal atom can also do so with one of the face's O, as at a kink, and in a further run with one halogen. Either can give etching, which may or may not be real. Where DFT's layers of a compound film's own elements, or of Al or Zn, gather into islands, atoms also pass straight between those and the solids, which can speed etching as well as growth, though a step's values are a lone adatom's. Other atoms first have to leave theirs.", "simulation": "Our own mean-field rate equations, with 15 sites a nm² and nothing fitted to measurements, ran from the clean face for up to 100 cycles. Residues can go on building up for thousands, so even a growth that isn't marked as still changing may later fall, or stop. By-products never return, one with a metal, Si or B but no C or H leaves no faster than its vapour pressure in that functional allows (where it isn't also a reactant, and the calculated solids and 100 Pa of O2 can make it up; RPBE's is often many powers of ten above the others', and can give false etching), and the face keeps its structure. In a cycle, residues stay on top and block the face, and a solid that their chemical potentials favour is only noted. The precursor was also run by itself, on the steps that all its cycles on this face share, and once more with its metal's carbides, nitrides, oxides and phosphides free to grow and one atomic layer of the film within reach. Any carbon of its own can also become graphite, with no barrier, in a third such run, and in no other. In those three its own O, and its N except on a nitride, are crowded as its other fragments are. No other solid has a surface of its own, so the model can miss the growth of an oxide that ends a real window. The cycles ended sooner only where they repeated exactly, or were very slow to integrate. Any others are marked as still changing if their deposit varied by over 5% plus 0.005 atoms a nm² in the last 30, unless they swing. A swing's mean can depend on the time steps. The metal and each calculated compound of the film's two elements can grow, with no barrier to nucleation or to mixing, though a bare metal atom reaches a compound only through its pure solid, and one atomic layer of the earlier film can react in each cycle, or in the whole of a reactant's run by itself. Many windows rest on that depth. Si or B that nothing takes up stays adsorbed, so its dose limits itself by assumption. Bare foreign adatoms that are under 1e-20 a site name no solid, unless the face also holds islands of them, or bare carbon chains.", "crowding": "A fragment's binding weakens as in DFT's layers of it, or of one with the same two or more atoms other than H, and steeply beyond the densest, which a small cell can make too sharp for a large ligand. Any other, and NH3, is raised by the layer's spreading pressure times its van der Waals footprint, and if it's volatile by at most its binding. Any attraction in DFT's layers is left out, unless single atoms gather into islands. A gas with a calculated vapour pressure counts as volatile above 1e-4 Pa, a sharp switch that can itself start or stop the growth. Only this cycle's own layers lend their curves, so another cycle on this face may crowd the same fragment differently. A molecule that may lie on top of the layer takes almost no room, so one that evaporates slowly can pile up past a layer. A metal complex's saddle is raised as its reactants are, and any other by the mean of its two sides. There are no hydrogen bonds between unlike species, so NH3 and H2O are hindered too much. In 5678 of our rev-vdW-DF2 calculations of a fragment or a saddle in a layer of another, made after this rule was chosen, the mean rise was 0.52 eV, and 0.80 eV by this rule, whose mean error was 0.50 eV (77% of the rises' mean size). 40% of those layers were of O, CO, Cl or F, and 75% on pure metals. A full layer can jam, since a step's products need their whole size in it, which can give a false lack of growth. Growth can be very sensitive to those sizes: making one residue 7% smaller cut one cycle's a hundredfold, and giving fragments that differ only in H their own sizes, in place of one, moved some onsets by over 200 K, in several functionals alike. The model also assumes that H crowds only H, that bare metal atoms crowd only each other, that a co-reactant's own O, N, halogen, Si, B, Al or Zn species crowd only each other (but for O beside a halide or oxide precursor), and that all the rest crowd each other. In DFT's layers those groups do crowd each other. The assumption stands in for a real layer's defects and for reactions on top of it, so the groups' amounts can add up to more than a real face holds. One further run has a single group."}, "checks_against_measurements": ["This model missed our pass mark against published processes (70% of each outcome right, and temperatures within 50 K, better than guessing their median and 75% in order). So did an earlier version, whose cases guided its changes. It ran at its own doses, on flat faces, and is fitted to no case, but wasn't built blind to any. Growth counted, self-limited or not, at any temperature that the paper tried, unless one foreign solid stayed favoured. The figures are rev-vdW-DF2's. Its new cases are too few for a pass. Of 6 processes that grew the metal, it grew it in 3, but all of those are just old cases with one more dose. In 6 that grew an oxide or a nitride, it grew no metal, but nothing else either. For 7 precursors, its temperatures of decomposition were a mean 219 K from the published ones (42% of the absolute temperature; +162 K with its sign), or 120 K (23%; +40 K) if their carbon can become graphite, against 85 K for guessing their median. Many of the published ones are only upper bounds, and one is disputed. On the old cases, which are no test of the changes, it grew the metal in 19 of the 24 that did (RPBE in 4, and rev-vdW-DF2 in 2 if every adsorbate crowds every other), and wrongly in 3 of the 11 that didn't. It was off by 78 K (16%; +58 K) in 18 lowest reported temperatures of growth, against 47 K for guessing, and by 267 K (50%; +255 K) in 8 of decomposition, or 126 K (24%; +37 K) with graphite, against 86 K. Temperatures outside 50 to 650 °C count as those ends, and without graphite 9 of the 15 precursors didn't decompose below 650 °C. Most of the processes that grew the metal burn the ligands of Ru, Rh or Ir, and none confirms the model's growth from a chloride, or of a silicide or an aluminide.", "The model also missed our pass mark on published processes for Co, Cu, Ni, Pt, W and four nitrides, with no silicide or aluminide among them. They were listed beforehand, but the model was then changed after runs on closely related cycles, and a few weren't calculated. In rev-vdW-DF2 it grew the metal in 13 of 15 that did (7 if every adsorbate crowds every other, and 4 in RPBE), though two of those were only a Cu precursor's own decomposition. The count stayed at 13 until more of nitrogen's steps were added, which made it 14, but that came after these results had been seen, so the gain is no test. It grew the metal in just 2 of 12 more that had been set aside as poorer tests. It grew a conducting nitride in 2 of 10 that did, and only from 450 °C. Of 28 that gave an oxide, another nitride or nothing, it wrongly grew the conductor in 11 (4 with that crowding), and nothing in 14. With O₂ or O₃ as the only co-reactant, all 12 processes of Co, Cu, Ni and W really gave oxides, but it gave the metal in 7. It was off by a mean 122 K (23% of the absolute temperature; +89 K with its sign) in 11 lowest reported temperatures of growth, most of all on the nitrides, against 79 K for guessing their median. In 11 temperatures of decomposition, many only bounds and none on Cu or Ni, it was off by 264 K (51%; +264 K), or 135 K (26%; +84 K) with graphite, against 66 K. Those figures count as 650 °C the 2 that didn't grow below that, and the 7 that didn't decompose (1 with graphite).", "Against the tabulated enthalpies of 26 whole reactions of 12 precursors (halides, carbonyls and RuO₄), for each molecule of precursor, the mean absolute error was 1.57 eV (47% of the mean size) in rev-vdW-DF2, 1.59 (47%) in r²SCAN+rVV10, 1.94 (57%) in optB88-vdW and 1.76 (52%) in RPBE. Every one was too far uphill in every method, so the methods' spread doesn't show this error. VASP repeated three of them in all but RPBE, and was a further 0.05 to 0.36 eV uphill (2% to 13% of the error). In rev-vdW-DF2, 93 differences between them of over 0.3 eV (5.1 on average) were 15% off, and 95% had the right sign. So rev-vdW-DF2 missed our pass mark (0.5 eV and 15%). For 3 that burn two precursors' ligands, the mean absolute error was 5.53 eV (8.9% of the mean size) in rev-vdW-DF2, 4.46 (7.1%) in r²SCAN+rVV10, 5.67 (9.1%) in optB88-vdW and 4.88 (7.8%) in RPBE. So rev-vdW-DF2 missed our pass mark (the same).", "Against 15 barriers of small molecules on Ru, Rh, Ir and NiAl, derived from measurements (three are those of functionals that match molecular beams, one of them RPBE), the mean absolute error was 0.41 eV (46% of the mean size) in rev-vdW-DF2, 0.50 (55%) in r²SCAN+rVV10, 0.35 (39%) in optB88-vdW and 0.16 (18%) in RPBE. On average rev-vdW-DF2 put the 7 from the gas 0.56 eV (77%) too low, the 5 splittings on the surface 0.29 eV (31%) too low and the 3 recombinations 0.28 eV (22%) too high. In rev-vdW-DF2, 29 differences between them of over 0.2 eV (0.87 on average) were 58% off, and 86% had the right sign. So rev-vdW-DF2 missed our pass mark (0.2 eV and 25%, with differences under 50% off and 85% right in sign). RPBE met it. Trends between faces are barely tested. No measured case had a halogen, a precursor or a large ligand, or was on Mo or a silicide.", "Against 9 binding energies of H, O and small molecules on Ru, Rh and Ir, derived from measurements, the mean absolute error was 0.33 eV (29% of the mean size) in rev-vdW-DF2, 0.49 (43%) in r²SCAN+rVV10, 0.33 (29%) in optB88-vdW and 0.29 (25%) in RPBE. In rev-vdW-DF2, all of them were too strong. RPBE's error is mostly that of NH₃ and two alkanes, which it binds too weakly or not at all. In rev-vdW-DF2, 7 differences between them of over 0.2 eV (0.61 on average) were 25% off, and 100% had the right sign. So rev-vdW-DF2 missed our pass mark (0.2 eV and 25%, with differences under 50% off and 85% right in sign). Trends between faces are barely tested. No measured case had a halogen, a precursor or a large ligand, or was on Mo or a compound."], "this_network": {"fragments": 26, "steps": {"with a saddle": 30, "with an estimated top": 5, "dropped, since a fragment of theirs falls apart by itself": 1}, "layers": 7}, "how_steps_are_given": "Each functional's list is the reaction energy and the barrier (electronic, in eV), and log10 of the rate constant per second at 200, 300 and 400 °C. All are for the bare face, and count from reactants that lie apart, so crowding changes them. A rate is the constant times each reactant's coverage, and a landing's is for one site at its dose's pressure. The bonds and the prefactor are rev-vdW-DF2's, and the prefactor goes with the electronic barrier at 300 °C. The lists of fastest steps rank only scissions, chosen transfers and desorption, and not additions or most other reverse steps, which may be faster.", "cycle": {"simulation": "rev-vdW-DF2's at 575 °C", "outcome": "self-limited growth, off the film's composition; a dose converts or removes nearly all of the main solid within reach, so the amounts may depend on that assumed depth", "its last cycle's balance for each Mo atom, to two figures, without traces but with side reactions, which an endless supply of gas can make huge": "62000 MoCl5(g) + 86 SiH4(g) → MoSi2(s) + 62000 MoCl4(g) + 0.14 MoCl3(g) + 16 SiCl4(g) + 69 SiCl2(g) + 31000 Cl2(g) + 170 H2(g) + 7.1 HCl(g) + 26 Cl(g)", "doubt": "For its gases to leave at 575 °C, the model's crowding has to weaken their binding: Cl2's by at least 2.1 eV and Cl's by at least 1.3 eV. On a real face they may stay, or react in another way.", "route": "One closed route along that cycle's net flows, for one unit of MoSi2. Others run beside it, so its net reaction needn't be the balance. On balance this route takes up no H2.", "net": {"reaction": "MoCl5(g) + 9/2 SiH4(g) → MoSi2(s) + 5/2 SiCl2(g) + 9 H2(g)", "electronic energy, and free energy at 200, 300 and 400 °C with each gas at 1 bar, in eV": {"rev-vdW-DF2": [-1.64, -5.33, -6.02, -6.72], "r²SCAN+rVV10": [-0.85, -4.54, -5.23, -5.94], "optB88-vdW": [-0.98, -4.67, -5.36, -6.06], "RPBE": [-1.12, -4.81, -5.49, -6.2]}, "agreement": "The functionals agree on the sign at 300 °C, where they differ by up to 0.79 eV, or 14% of its mean size.", "by_other_methods": {"about": "Enthalpy at 298 K, partly from measurement. The gases and the solid's free atoms are in each method, in Gaussians, with rev-vdW-DF2's vibrations. The atoms condense by their elements' measured enthalpies of sublimation (CRC Handbook, 2000), and a compound forms from its elements in rev-vdW-DF2. It has no spin–orbit coupling, whose lowering of a heavy atom would put deposition further downhill. No rate or simulation uses it. Against the tabulated enthalpies of 12 reductions of gaseous halides and oxides by H₂, the mean absolute error was 0.46 eV (20% of the mean size) in ωB97M-V, 0.55 (23%) in ωB97M(2) and 0.35 (15%) in CCSD(T). So ωB97M-V missed our pass mark (0.5 eV and 15%). On the 26 reactions by which the slabs' methods were checked, the mean absolute error was 0.72 eV (21% of the mean size) in ωB97M-V, 0.85 (25%) in ωB97M(2) and 0.32 (9.4%) in CCSD(T). On the 3 that burn ligands, the mean absolute error was 1.68 eV (2.7% of the mean size) in ωB97M-V, 1.68 (2.7%) in ωB97M(2) and 0.32 (2.1%) in CCSD(T) (on the 1 that gave a value). No scored case had Rh or Ir.", "enthalpy_at_25_°C_eV": {"CCSD(T)": -3.07, "ωB97M-V": -3.2, "ωB97M(2)": -2.53}}}, "doses": [{"dose": "MoCl5", "sum": "MoCl5(g) + Si* → MoCl3* + SiCl2(g)", "steps": [{"step": "MoCl5(g) → MoCl5*", "rev-vdW-DF2": [-3.91, 0.0, 3.7, 3.6, 3.6], "r²SCAN+rVV10": [-4.12, 0.0, 3.7, 3.6, 3.6], "optB88-vdW": [-3.77, 0.0, 3.7, 3.6, 3.6], "RPBE": [-1.95, 0.0, 3.7, 3.6, 3.6]}, {"step": "MoCl5* → MoCl4* + Cl*, with no saddle by assumption", "note": "Many starts of MoCl5* fell apart as they relaxed on the learned potential PET-MAD, so the simulation lets it split and rejoin with no saddle, beside any path that has one. DFT didn't test that.", "reaction_energy_eV": {"rev-vdW-DF2": -1.13, "r²SCAN+rVV10": -1.15, "optB88-vdW": -1.16, "RPBE": -1.17}}, {"step": "MoCl4* → MoCl3* + Cl*, with no saddle by assumption", "note": "Many starts of MoCl4* fell apart as they relaxed on the learned potential PET-MAD, so the simulation lets it split and rejoin with no saddle, beside any path that has one. DFT didn't test that.", "reaction_energy_eV": {"rev-vdW-DF2": -1.36, "r²SCAN+rVV10": -1.41, "optB88-vdW": -1.38, "RPBE": -1.33}}, {"step": "Cl* + Si* → SiCl*", "rev-vdW-DF2": [0.14, 1.08, 1.7, 3.7, 5.1], "r²SCAN+rVV10": [0.13, 1.22, 0.1, 2.4, 4.0], "optB88-vdW": [0.09, 1.03, 2.2, 4.1, 5.4], "RPBE": [-0.01, 0.91, 3.4, 5.1, 6.3], "bonds_at_the_saddle": "Si–Cl 2.17 Å", "log10_prefactor": 13.1}, {"step": "SiCl* + Cl* → SiCl2*", "rev-vdW-DF2": [0.33, 1.11, 1.0, 3.1, 4.5], "r²SCAN+rVV10": [0.36, 1.24, -0.3, 1.9, 3.6], "optB88-vdW": [0.3, 1.1, 1.1, 3.2, 4.6], "RPBE": [0.22, 1.1, 1.1, 3.1, 4.6], "bonds_at_the_saddle": "Si–Cl 3.04 Å", "log10_prefactor": 12.8}, {"step": "SiCl2* → SiCl2(g)", "rev-vdW-DF2": [2.56, 2.56, -9.5, -5.0, -1.8], "r²SCAN+rVV10": [2.89, 2.89, -12.9, -7.8, -4.2], "optB88-vdW": [2.55, 2.55, -9.4, -4.9, -1.7], "RPBE": [1.82, 1.82, -1.6, 1.6, 3.8], "log10_prefactor": 17.6}]}, {"dose": "SiH4", "sum": "MoCl3* + 9/2 SiH4(g) → MoSi2(s) + 3/2 SiCl2(g) + 9 H2(g) + Si*", "steps": [{"step": "MoCl3* → MoCl2* + Cl*", "rev-vdW-DF2": [-0.23, 0.62, 5.7, 6.8, 7.6], "r²SCAN+rVV10": [-0.28, 0.63, 5.5, 6.7, 7.5], "optB88-vdW": [-0.21, 0.65, 5.3, 6.5, 7.4], "RPBE": [-0.06, 0.66, 5.2, 6.4, 7.3], "bonds_at_the_saddle": "Mo–Cl 3.94 Å", "log10_prefactor": 12.3}, {"step": "MoCl2* → MoCl* + Cl*", "rev-vdW-DF2": [0.26, 1.24, 0.5, 2.8, 4.4], "r²SCAN+rVV10": [0.31, 1.38, -1.1, 1.5, 3.3], "optB88-vdW": [0.2, 1.19, 1.0, 3.2, 4.7], "RPBE": [-0.13, 0.89, 4.2, 5.9, 7.0], "bonds_at_the_saddle": "Mo–Cl 3.25 Å", "log10_prefactor": 13.7}, {"step": "SiH4(g) → SiH4*", "times": "9/2", "rev-vdW-DF2": [-1.12, 0.0, 5.2, 5.1, 5.1], "r²SCAN+rVV10": [-1.26, 0.0, 5.2, 5.1, 5.1], "optB88-vdW": [-1.0, 0.0, 5.2, 5.1, 5.1], "RPBE": [-0.52, 0.0, 5.2, 5.1, 5.1]}, {"step": "MoCl* → Mo* + Cl*", "rev-vdW-DF2": [0.59, 1.43, -3.2, -0.5, 1.4], "r²SCAN+rVV10": [0.63, 1.49, -3.7, -1.0, 1.0], "optB88-vdW": [0.61, 1.47, -3.5, -0.8, 1.1], "RPBE": [0.8, 1.59, -4.8, -1.8, 0.2], "bonds_at_the_saddle": "Mo–Cl 3.58 Å", "log10_prefactor": 12.1}, {"step": "SiH4* → SiH3* + H*, with no saddle by assumption", "times": "9/2", "note": "Many starts of SiH4* fell apart as they relaxed on the learned potential PET-MAD, so the simulation lets it split and rejoin with no saddle, beside any path that has one. DFT didn't test that.", "reaction_energy_eV": {"rev-vdW-DF2": -0.72, "r²SCAN+rVV10": -0.73, "optB88-vdW": -0.76, "RPBE": -0.71}}, {"step": "SiH3* → SiH2* + H*", "times": "9/2", "rev-vdW-DF2": [0.0, 0.61, 6.9, 7.9, 8.7], "r²SCAN+rVV10": [0.0, 0.59, 7.1, 8.1, 8.8], "optB88-vdW": [0.0, 0.64, 6.5, 7.6, 8.4], "RPBE": [0.01, 0.56, 7.4, 8.3, 9.0], "bonds_at_the_saddle": "Si–H 1.83 Å", "log10_prefactor": 13.3}, {"step": "SiH2* → SiH* + H*", "times": "9/2", "rev-vdW-DF2": [-0.3, 0.32, 9.5, 10.0, 10.4], "r²SCAN+rVV10": [-0.38, 0.19, 10.9, 11.2, 11.4], "optB88-vdW": [-0.24, 0.39, 8.8, 9.4, 9.9], "RPBE": [-0.25, 0.24, 10.3, 10.7, 10.9], "bonds_at_the_saddle": "Si–H 1.88 Å", "log10_prefactor": 12.8}, {"step": "SiH* → Si* + H*", "times": "9/2", "rev-vdW-DF2": [0.0, 0.35, 9.8, 10.4, 10.8], "r²SCAN+rVV10": [0.0, 0.4, 9.2, 9.9, 10.4], "optB88-vdW": [0.08, 0.36, 9.7, 10.3, 10.7], "RPBE": [-0.04, 0.26, 10.7, 11.2, 11.5], "bonds_at_the_saddle": "Si–H 2.01 Å", "log10_prefactor": 13.5}, {"step": "Cl* + Si* → SiCl*", "times": "3/2", "values": "as above"}, {"step": "SiCl* + Cl* → SiCl2*", "times": "3/2", "values": "as above"}, {"step": "SiCl2* → SiCl2(g)", "times": "3/2", "values": "as above"}, {"step": "2 H* → H2*", "times": "9", "note": "Its top is the highest of several saddles.", "rev-vdW-DF2": [1.01, 1.18, 2.1, 4.3, 6.0], "r²SCAN+rVV10": [1.17, 1.29, 0.9, 3.4, 5.2], "optB88-vdW": [0.96, 1.14, 2.5, 4.7, 6.3], "RPBE": [0.86, 1.11, 2.8, 5.0, 6.5], "bonds_at_the_saddle": "H–H 0.76 Å", "log10_prefactor": 14.8}, {"step": "H2* → H2(g)", "times": "9", "rev-vdW-DF2": [0.06, 0.06, 11.4, 11.4, 11.3], "r²SCAN+rVV10": [0.05, 0.05, 11.5, 11.4, 11.4], "optB88-vdW": [0.07, 0.07, 11.3, 11.2, 11.2], "RPBE": [-0.01, 0.0, 12.2, 12.0, 11.8], "log10_prefactor": 11.9}, {"step": "Mo* → Mo(s)", "reaction_energy_eV": {"rev-vdW-DF2": -1.62, "r²SCAN+rVV10": -1.6, "optB88-vdW": -1.6, "RPBE": -1.41}}, {"step": "3 Mo(s) + Si* → Mo3Si(s)", "times": "1/3", "reaction_energy_eV": {"rev-vdW-DF2": -1.43, "r²SCAN+rVV10": -1.61, "optB88-vdW": -1.33, "RPBE": -1.43}}, {"step": "1/5 Mo3Si(s) + Si* → 3/5 MoSi2(s)", "times": "5/3", "reaction_energy_eV": {"rev-vdW-DF2": -0.79, "r²SCAN+rVV10": -0.86, "optB88-vdW": -0.73, "RPBE": -0.77}}]}]}, "competing_reactions": {"fastest_steps_of_each_reactant_and_ligand": {"MoCl5*": [{"step": "MoCl5* → MoCl4* + Cl*, with no saddle by assumption", "values": "as above"}, {"step": "MoCl5* → MoCl4* + Cl*", "rev-vdW-DF2": [-1.13, 0.13, 11.6, 11.8, 12.0], "r²SCAN+rVV10": [-1.15, 0.13, 11.5, 11.8, 12.0], "optB88-vdW": [-1.16, 0.12, 11.7, 12.0, 12.1], "RPBE": [-1.17, 0.08, 12.1, 12.2, 12.3], "bonds_at_the_saddle": "Mo–Cl 2.99 Å", "log10_prefactor": 13.0}, {"step": "MoCl5* + Si* → MoCl4* + SiCl*", "note": "In DFT further bonds parted beyond its top.", "rev-vdW-DF2": [-0.99, 1.08, 1.6, 3.6, 5.0], "r²SCAN+rVV10": [-1.02, 1.15, 0.7, 2.9, 4.4], "optB88-vdW": [-1.07, 1.05, 1.8, 3.8, 5.2], "RPBE": [-1.18, 1.04, 1.9, 3.9, 5.2], "bonds_at_the_saddle": "Mo–Cl 4.17 Å, Cl–Si 2.17 Å", "log10_prefactor": 13.0}, {"step": "MoCl5* → MoCl5(g)", "rev-vdW-DF2": [3.91, 3.91, -21.5, -14.5, -9.5], "r²SCAN+rVV10": [4.12, 4.12, -23.8, -16.3, -11.1], "optB88-vdW": [3.77, 3.77, -20.0, -13.2, -8.4], "RPBE": [1.95, 1.95, -0.6, 2.8, 5.2], "log10_prefactor": 19.9}], "SiH4*": [{"step": "SiH4* → SiH3* + H*, with no saddle by assumption", "values": "as above"}, {"step": "SiH4* → SiH3* + H*", "note": "Its top isn't a converged saddle, but is held where a learned potential's was.", "rev-vdW-DF2": [-0.72, 0.2, 10.9, 11.3, 11.6], "r²SCAN+rVV10": [-0.73, 0.23, 10.6, 11.1, 11.4], "optB88-vdW": [-0.76, 0.16, 11.4, 11.7, 11.9], "RPBE": [-0.71, 0.22, 10.7, 11.1, 11.4], "log10_prefactor": 13.1}, {"step": "SiH4* → SiH4(g)", "rev-vdW-DF2": [1.12, 1.12, 4.3, 6.3, 7.6], "r²SCAN+rVV10": [1.26, 1.26, 2.8, 5.1, 6.6], "optB88-vdW": [1.0, 1.0, 5.6, 7.3, 8.5], "RPBE": [0.52, 0.52, 10.7, 11.6, 12.2], "log10_prefactor": 16.1}], "H2*": [{"step": "H2* → H2(g)", "values": "as above"}, {"step": "H2* → 2 H*", "note": "Its top is the highest of several saddles.", "rev-vdW-DF2": [-1.01, 0.17, 9.3, 9.6, 9.8], "r²SCAN+rVV10": [-1.17, 0.12, 9.8, 10.1, 10.2], "optB88-vdW": [-0.96, 0.18, 9.2, 9.5, 9.8], "RPBE": [-0.86, 0.25, 8.5, 8.9, 9.2], "bonds_at_the_saddle": "H–H 0.76 Å", "log10_prefactor": 11.1}, {"step": "H2* + Cl* → HCl* + H*", "rev-vdW-DF2": [0.9, 1.37, -4.2, -1.9, -0.2], "r²SCAN+rVV10": [0.88, 1.34, -4.0, -1.7, 0.0], "optB88-vdW": [0.95, 1.45, -5.1, -2.6, -0.8], "RPBE": [0.73, 1.43, -4.9, -2.4, -0.6], "bonds_at_the_saddle": "H–H 1.12 Å, H–Cl 1.49 Å", "log10_prefactor": 10.2}]}, "the_precursor_alone": {"about": "One dose and purge of the precursor on the clean face at 400 °C, in rev-vdW-DF2's simulation.", "gases_given_off_less_taken_up_per_nm2": {"MoCl4(g)": 2600, "MoCl5(g)": -2600, "Cl2(g)": 1300, "SiCl4(g)": 5.6, "Cl(g)": 0.021}, "left_on_each_nm2": {"Cl*": 7.2}, "doubt": "For its gases to leave at 400 °C, the model's crowding has to weaken their binding: Cl2's by at least 2.6 eV. On a real face they may stay, or react in another way.", "one_of_its_routes": "MoCl5(g) → MoCl4(g) + 1/2 Cl2(g)", "steps": [{"step": "MoCl5(g) → MoCl5*", "values": "as above"}, {"step": "MoCl5* → MoCl4* + Cl*, with no saddle by assumption", "values": "as above"}, {"step": "MoCl4* → MoCl4(g)", "rev-vdW-DF2": [3.63, 3.63, -19.1, -12.5, -7.9], "r²SCAN+rVV10": [3.53, 3.53, -18.0, -11.6, -7.2], "optB88-vdW": [3.48, 3.48, -17.5, -11.2, -6.8], "RPBE": [1.77, 1.77, 0.8, 3.9, 6.0], "log10_prefactor": 19.4}, {"step": "2 Cl* → Cl2(g)", "times": "1/2", "note": "No minimum was found for Cl2*, whose pieces stand for it.", "rev-vdW-DF2": [4.95, 4.95, -36.1, -27.0, -20.7], "r²SCAN+rVV10": [5.28, 5.28, -39.6, -30.0, -23.2], "optB88-vdW": [5.01, 5.01, -36.7, -27.6, -21.2], "RPBE": [4.1, 4.1, -27.1, -19.6, -14.4], "log10_prefactor": 16.5}]}, "by_thermodynamics": {"about": "Each reactant's most favourable overall reaction by itself or with the film, whatever its rate, among the calculated solids and this network's gases, by rev-vdW-DF2's free energy at 300 °C.", "MoCl5": {"reaction": "19/16 Mo5Si3(s) + MoCl5(g) → 37/16 Mo3Si(s) + 5/4 SiCl4(g)", "electronic energy, and free energy at 200, 300 and 400 °C with each gas at 1 bar, in eV": {"rev-vdW-DF2": [-2.27, -2.26, -2.26, -2.26], "r²SCAN+rVV10": [-2.4, -2.4, -2.39, -2.39], "optB88-vdW": [-2.25, -2.24, -2.24, -2.23], "RPBE": [-2.17, -2.16, -2.16, -2.16]}, "agreement": "The functionals agree on the sign at 300 °C, where they differ by up to 0.23 eV, or 10% of its mean size."}, "SiH4": {"reaction": "1/7 Mo5Si3(s) + SiH4(g) → 5/7 MoSi2(s) + 2 H2(g)", "electronic energy, and free energy at 200, 300 and 400 °C with each gas at 1 bar, in eV": {"rev-vdW-DF2": [-0.77, -1.26, -1.35, -1.44], "r²SCAN+rVV10": [-0.77, -1.25, -1.34, -1.44], "optB88-vdW": [-0.55, -1.04, -1.13, -1.22], "RPBE": [-0.56, -1.04, -1.13, -1.23]}, "agreement": "The functionals agree on the sign at 300 °C, where they differ by up to 0.22 eV, or 18% of its mean size."}, "H2": "none"}, "decomposition_in_the_gas": {"method": "Single points in Gaussian bases in our DFT code, on PBE0-D3(BJ) structures, for the single steps that a search with the learned potential OrbMol-v2 found likeliest. Saddles have transition-state theory's rates, and bonds that break without one a ceiling, from rejoining at every collision. The rates are for 10 Pa of the vapour in 100 Pa of N2, and are forward ones alone, so less is lost where the products rejoin. Surfaces, chains and routes of several steps aren't counted, and can be far faster. Against 5 measured rates of silanes' and aluminium alkyls' eliminations at high pressure, the rates were off by a mean factor of 18.1 in ωB97M-V, 19.8 in PBE0-D3(BJ) and 86.0 in r²SCAN-D4. As free-energy barriers, in ωB97M-V, 8 differences between them of over 0.2 eV (0.68 on average) were 29% off, and 100% had the right sign. So ωB97M-V missed our pass mark (tenfold, with differences under 50% off and 85% right in sign). No transition metal's rate was checked, nor the slowing at low pressure. These rates aren't in the simulation.", "MoCl5": {"fastest_at_400_°C": "MoCl5 → MoCl4 + Cl", "log10 of a ceiling on the calculated channels' forward rate per second at 200, 300 and 400 °C": {"ωB97M-V": [-2.2, 0.4, 2.0], "PBE0-D3(BJ)": [-3.7, -0.8, 1.1], "r²SCAN-D4": [-5.9, -2.4, -0.1], "ωB97M(2)": [-4.0, -1.0, 0.9], "CCSD(T)": [-3.0, -0.3, 1.5]}}, "SiH4": {"fastest_at_400_°C": "SiH4 → SiH2 + H2", "doubts": ["This molecule is one of the check's. At 837 °C and high pressure, ωB97M-V's rate for single molecules is 7.4 times too slow."], "log10 of the calculated channels' forward rate per second at 200, 300 and 400 °C": {"ωB97M-V": [-13.9, -9.4, -6.3], "PBE0-D3(BJ)": [-14.8, -10.2, -6.9], "r²SCAN-D4": [-15.2, -10.5, -7.2], "ωB97M(2)": [-14.9, -10.2, -7.0], "CCSD(T)": [-14.4, -9.8, -6.7]}}, "H2": {"fastest_at_400_°C": "H2 → 2 H", "log10 of a ceiling on the calculated channels' forward rate per second at 200, 300 and 400 °C": {"ωB97M-V": [-39.8, -31.6, -25.8], "PBE0-D3(BJ)": [-38.0, -30.1, -24.5], "r²SCAN-D4": [-39.4, -31.3, -25.6], "ωB97M(2)": [-39.8, -31.6, -25.8], "CCSD(T)": [-40.2, -31.9, -26.1]}}}}, "simulated_growth": {"about": "Simulated every 25 °C. Growth is the metal's atoms a nm² in the last cycle, and counts from 0.15. It's unlimited, as in chemical vapour deposition, if it's over 30 or if a dose of the precursor by itself still deposits over a quarter as much after 200 to 1,900 s of it, on the shared steps, which lack any traps or routes that this cycle's add. That deposit may then still be changing, by tenfold or more. What one reactant deposits otherwise is named at about that share, and etching is a net loss of the metal. Such rates assume an endless supply of gas. Self-limited growth needn't be saturated, since the cycle may clear the residues that stop a reactant by itself. A window is where growth is self-limited, the metal's share of the deposit is within 9 at.% of the film's, the precursor doesn't go on depositing with its residues, and no foreign solid is named. One is named only if it's favoured at the end of every dose (in unlimited growth, of the precursor's), among the elements and the incomplete set of compounds, nearly all binary, that were calculated. The face also has to hold over one atom a nm² of each of its foreign elements, even if only in whole ligands, so a solid may be favoured within a window too. Of several, the one that gains most for each of its atoms is named, though another may be more stable. All four functionals put every checked deposition from a halide, a carbonyl or RuO4 too far uphill, by about half of its enthalpy's mean size, so a lack of growth, or etching, may be false even where they agree.", "doubt": "MoCl4 leaves as fast as its vapour pressure in the model allows at 50 to 75 °C in optB88-vdW. That rate is an upper bound, and the pressure can be several powers of ten off, so any etching, onset or end of growth there is unsure. In rev-vdW-DF2 at 200 to 400 °C a dose converts or removes nearly all of the main solid in the one layer within reach, so with a deeper reach it might go on.", "rev-vdW-DF2": {"outcomes": {"50 to 175 °C": "no growth of Mo5Si3", "200 to 500 °C": "no growth of Mo5Si3; a dose converts or removes nearly all of the main solid within reach, so the amounts may depend on that assumed depth", "525 °C": "etching; a dose converts or removes nearly all of the main solid within reach, so the amounts may depend on that assumed depth", "550 °C": "no growth of Mo5Si3; a dose converts or removes nearly all of the main solid within reach, so the amounts may depend on that assumed depth", "575 to 625 °C": "self-limited growth, off the film's composition; a dose converts or removes nearly all of the main solid within reach, so the amounts may depend on that assumed depth", "650 °C": "etching; a dose converts or removes nearly all of the main solid within reach, so the amounts may depend on that assumed depth"}, "°C": [100, 150, 200, 250, 300, 350, 400], "Mo in a cycle": [0, 0, 0, 0, 0, 0, 0], "Si in a cycle": [0, 0, 0, 0, 0, 0, 0], "Mo from the precursor alone": [0, 0, 0, 0, 0, 0, 0], "still_changing_in_the_last_cycle": "650 °C", "at_400_°C_where_the_cycles_give_no_growth": {"left_on_each_nm2": {"Si*": 18, "Cl*": 2.2}}}, "r²SCAN+rVV10": {"outcomes": {"50 to 200 °C": "no growth of Mo5Si3", "225 to 500 °C": "no growth of Mo5Si3; a dose converts or removes nearly all of the main solid within reach, so the amounts may depend on that assumed depth", "525 to 650 °C": "etching; a dose converts or removes nearly all of the main solid within reach, so the amounts may depend on that assumed depth"}, "°C": [100, 150, 200, 250, 300, 350, 400], "Mo in a cycle": [0, 0, 0, 0, 0, 0, 0], "Si in a cycle": [0, 0, 0, 0, 0, 0, 0], "Mo from the precursor alone": [0, 0, 0, 0, 0, 0, 0], "at_400_°C_where_the_cycles_give_no_growth": {"left_on_each_nm2": {"Si*": 17, "Cl*": 2.4}}}, "optB88-vdW": {"outcomes": {"50 to 175 °C": "no growth of Mo5Si3", "200 to 500 °C": "no growth of Mo5Si3; a dose converts or removes nearly all of the main solid within reach, so the amounts may depend on that assumed depth", "525 °C": "etching; a dose converts or removes nearly all of the main solid within reach, so the amounts may depend on that assumed depth", "550 °C": "no growth of Mo5Si3; a dose converts or removes nearly all of the main solid within reach, so the amounts may depend on that assumed depth", "575 to 625 °C": "self-limited growth, off the film's composition; a dose converts or removes nearly all of the main solid within reach, so the amounts may depend on that assumed depth", "650 °C": "etching; a dose converts or removes nearly all of the main solid within reach, so the amounts may depend on that assumed depth"}, "°C": [100, 150, 200, 250, 300, 350, 400], "Mo in a cycle": [0, 0, 0, 0, 0, 0, 0], "Si in a cycle": [0, 0, 0, 0, 0, 0, 0], "Mo from the precursor alone": [0, 0, 0, 0, 0, 0, 0], "at_400_°C_where_the_cycles_give_no_growth": {"left_on_each_nm2": {"Si*": 18, "Cl*": 2.5}}}, "RPBE": {"outcomes": {"50 to 175 °C": "no growth of Mo5Si3", "200 to 400 °C": "no growth of Mo5Si3; a dose converts or removes nearly all of the main solid within reach, so the amounts may depend on that assumed depth", "425 to 650 °C": "etching; a dose converts or removes nearly all of the main solid within reach, so the amounts may depend on that assumed depth"}, "°C": [100, 150, 200, 250, 300, 350, 400], "Mo in a cycle": [0, 0, 0, 0, 0, 0, -0.064], "Si in a cycle": [0, 0, 0, 0, 0, 0, -0.038], "Mo from the precursor alone": [0, 0, 0, 0, 0, 0, -0.065], "at_400_°C_where_the_cycles_give_no_growth": {"left_on_each_nm2": {"Si*": 18, "Cl*": 0.78}}}, "rev-vdW-DF2, if every adsorbate crowds every other": {"50 to 275 °C": "no growth of Mo5Si3, with solid MoCl2 favoured", "300 to 425 °C": "no growth of Mo5Si3", "450 to 525 °C": "no growth of Mo5Si3; a dose converts or removes nearly all of the main solid within reach, so the amounts may depend on that assumed depth", "550 to 650 °C": "etching; a dose converts or removes nearly all of the main solid within reach, so the amounts may depend on that assumed depth"}, "rev-vdW-DF2, if a metal atom can join or leave the film with one halogen, as at a kink": {"50 to 175 °C": "no growth of Mo5Si3", "200 to 225 °C": "no growth of Mo5Si3; a dose converts or removes nearly all of the main solid within reach, so the amounts may depend on that assumed depth", "250 to 650 °C": "etching; a dose converts or removes nearly all of the main solid within reach, so the amounts may depend on that assumed depth"}}, "one_simulated_cycle": {"about": "Cycle 3 of rev-vdW-DF2's simulation at 575 °C, on each nm². Only the largest amounts are given.", "doses": [{"dose": "MoCl5", "gases_given_off_less_taken_up": {"MoCl5(g)": -22000, "MoCl4(g)": 22000, "Cl2(g)": 11000, "SiCl2(g)": 22, "Cl(g)": 9.1, "SiCl4(g)": 5.6, "MoCl3(g)": 0.048}, "left_after_its_purge": {"Cl*": 3.4, "MoCl3*": 0.88}, "change_in_solids": {"MoSi2(s)": -5.0, "Mo(s)": 4.5}}, {"dose": "SiH4", "gases_given_off_less_taken_up": {"H2(g)": 61, "SiH4(g)": -30, "SiCl2(g)": 1.8, "HCl(g)": 0.1}, "left_after_its_purge": {"Si*": 18, "Cl*": 2.4}, "change_in_solids": {"MoSi2(s)": 5.3, "Mo(s)": -4.5}}, {"dose": "H2", "gases_given_off_less_taken_up": {"HCl(g)": 2.4, "H2(g)": -1.2}, "left_after_its_purge": {"Si*": 18}, "change_in_solids": {}}]}, "simulated_window_up_to_400_°C": {"rev-vdW-DF2": "none", "r²SCAN+rVV10": "none", "optB88-vdW": "none", "RPBE": "none", "agreement": "No functional has one.", "rev-vdW-DF2, if every adsorbate crowds every other": "none", "rev-vdW-DF2, if a metal atom can join or leave the film with one halogen, as at a kink": "none"}}